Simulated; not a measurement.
{"formula": "Ag5Au4Sn", "space_group": "C2/m", "property": "Mössbauer parameters", "of": {"nucleus": "119Sn"}, "method": {"name": "r²SCAN", "program": "dft", "known_error": "In our tests its isomer shifts missed 27 measured ones by 0.12 mm/s on average, and its splittings were typically a quarter off, and too large for tin(II)."}, "notes": ["The parameters are for atoms at rest. Velocities are for the γ ray of 23.87 keV. The splitting has the sign of eQVzz, for the excited level's tabulated quadrupole moment Q of −132 mb (Stone, IAEA, INDC(NDS)-0833, 2021).", "The isomer shift is against CaSnO₃ or SnO₂, from the density at the nucleus by a straight line that is fitted to the measured shifts of 27 sites. How well it ranks similar crystals hasn't been tested.", "Spin–orbit coupling is left out, which can move the gradients at and beside Au and Sn. In our tests it moved some heavy elements' by next to nothing, and Bi's in Bi₂Se₃ by over half."], "caution": "The crystal's structure or ground state is in some doubt; see the notes after the results.", "values": {"sites": {"Sn": {"isomer_shift_mm_per_s": 2.34, "quadrupole_splitting_mm_per_s": -0.28, "Vzz_1e21_V_per_m2": 3.32, "asymmetry": 0.21, "Vzz_axis": "at 41° to its shortest bond (to Au)"}}}, "structure": {"cell": {"a": 15.239, "b": 3.015, "c": 8.153, "beta": 105.59}, "sites": [["Ag", "2a", 0, 0, 0], ["Ag", "4i", 0.2007, 0, 0.1011], ["Ag", "4i", 0.3975, 0, 0.7049], ["Au", "4i", 0.2018, 0, 0.6017], ["Au", "4i", 0.3986, 0, 0.1892], ["Sn", "2c", 0, 0, 0.5]], "relaxed_in": "r²SCAN", "starting_structure": "a calculated one from the Alexandria database"}, "ground_state": {"method": "r²SCAN", "program": "dft", "energy_above_hull_meV_per_atom": 66, "magnetic_order": "none"}, "notes_on_the_results": {"notes": ["At Sn, a coarser mesh of k-points changes the quadrupole splitting by 0.03 mm/s.", "By Löwdin's projections, Sn's valence shell holds 1.63 s and 2.95 p electrons, of which the p orbital along the axis of Vzz holds 1.02 electrons, and the two across it 0.96 each on average. These counts move charge from anions to cations, so they compare only between sites with like neighbours, and to about 0.03 electron. In our tests an imbalance of under 0.2 electron followed the gradient poorly. In a few test crystals an s electron was worth about +3.6 mm/s of shift, and a p electron −0.4.", "The remaining notes are on the crystal's structure and ground state.", "Another structure of this formula, one from Alexandria in space group P-1, lies 36 meV per atom below the crystal."]}, "run_times": {"this_property": ["r²SCAN single point with electric field gradients, 2 runs (10 atoms): 35 s (1,176 k-points) and 2.1 min (2,430 k-points) on 16 vCPUs (Intel Xeon).", "r²SCAN single point (10 atoms, 480 k-points): 21 s on 16 vCPUs (Intel Xeon).", "Together these used 49 vCPU-minutes."]}}